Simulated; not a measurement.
{"formula": "Sr3Cu3Si", "space_group": "C2/m", "property": "electric field gradients and quadrupole couplings", "method": {"name": "r²SCAN", "program": "dft", "known_error": "In our tests on 74 crystals, 83 quadrupole couplings of various elements lay typically 10% from the measured ones, and within 25% four times in five, though small ones can be far off."}, "notes": ["The gradients are for atoms at rest. Vzz is the tensor's principal value of largest size. A coupling is the size of eQVzz/h, for the isotope's tabulated quadrupole moment Q (Stone, IAEA, INDC(NDS)-0833, 2021). A site's number counts its element's sites in the structure's order."], "caution": "Some of these results are doubtful; see the notes after them.", "structure": {"cell": {"a": 11.826, "b": 4.261, "c": 15.15, "beta": 110.39}, "sites": [["Sr", "4i", 0.0237, 0, 0.3863], ["Sr", "4i", 0.1022, 0, 0.9203], ["Sr", "4i", 0.2451, 0, 0.2323], ["Cu", "4i", 0.293, 0, 0.4654], ["Cu", "4i", 0.4155, 0, 0.9217], ["Cu", "4i", 0.4388, 0, 0.7609], ["Si", "4i", 0.2558, 0, 0.6119]], "relaxed_in": "r²SCAN", "starting_structure": "a calculated one from the Alexandria database"}, "values": {"sites": {"Sr1": {"Vzz_1e21_V_per_m2": -4.93, "asymmetry": 0.16, "isotope": "87Sr", "quadrupole_coupling_size_MHz": 36.4, "highest_NQR_line_MHz": 6.05}, "Sr2": {"Vzz_1e21_V_per_m2": 3.23, "asymmetry": 0.3, "isotope": "87Sr", "quadrupole_coupling_size_MHz": 23.9, "highest_NQR_line_MHz": 3.95}, "Sr3": {"Vzz_1e21_V_per_m2": 3.89, "asymmetry": 0.52, "isotope": "87Sr", "quadrupole_coupling_size_MHz": 28.7, "highest_NQR_line_MHz": 4.67}, "Cu1": {"Vzz_1e21_V_per_m2": 5.41, "asymmetry": 0.09, "Vzz_axis": "at 73° to its shortest bond (to Si)", "isotope": "63Cu", "quadrupole_coupling_size_MHz": 28.8, "highest_NQR_line_MHz": 14.4}, "Cu2": {"Vzz_1e21_V_per_m2": 3.7, "asymmetry": 0.99, "isotope": "63Cu", "quadrupole_coupling_size_MHz": 19.7, "highest_NQR_line_MHz": 11.3}, "Cu3": {"Vzz_1e21_V_per_m2": -5.41, "asymmetry": 0.79, "Vzz_axis": "towards a neighbouring Si", "isotope": "63Cu", "quadrupole_coupling_size_MHz": 28.8, "highest_NQR_line_MHz": 15.8}, "Si": {"Vzz_1e21_V_per_m2": -0.9, "asymmetry": 0.9}}}, "ground_state": {"method": "r²SCAN", "program": "dft", "energy_above_hull_meV_per_atom": 72, "magnetic_order": "none"}, "notes_on_the_results": {"notes": ["By Löwdin's projections, Cu1's d orbitals hold 9.71 electrons, and dxy + dx²−y² − (dxz + dyz)/2 − dz² is −0.07, with z along the axis of Vzz; Cu2's d orbitals hold 9.79 electrons, and dxy + dx²−y² − (dxz + dyz)/2 − dz² is 0.00, with z along the axis of Vzz; Cu3's d orbitals hold 9.76 electrons, and dxy + dx²−y² − (dxz + dyz)/2 − dz² is +0.03, with z along the axis of Vzz. These counts move charge from anions to cations, so they compare only between sites with like neighbours, and to about 0.03 electron. A positive imbalance makes Vzz more positive, but uneven p orbitals, which aren't counted, often outweigh it.", "At Sr1, Sr2, Sr3 and Si, a coarser mesh of k-points may change the gradient by up to a quarter, or by 0.04 × 10²¹ V/m² where it is small.", "Where the asymmetry is near 1, Vzz's sign and axis say little."]}, "run_times": {"this_property": ["r²SCAN single point with electric field gradients, 2 runs (14 atoms): 13 s (288 k-points) and 32 s (540 k-points) on 16 vCPUs (AMD EPYC).", "r²SCAN single point (14 atoms, 288 k-points): 75 s on 16 vCPUs (Intel Xeon).", "Together these used 32 vCPU-minutes."]}}